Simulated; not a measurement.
{"series": "Binding of C₂H₈N₂, to give Sn(II) with n × ethylenediamine, at a net charge of +2", "what_changes": "the number of ligands, n", "about": "These values are gathered from the members' own records, and the series may have further members that aren't given here. A pair of members is compared in the methods that have both. The methods disagree on it if two put it in opposite orders, each by more than any stated margin, and it's otherwise too close to tell if one is within that margin. Signs are counted likewise. A percentage is null where the mean size is within the margin. Agreement between methods doesn't show that they're right.", "quantities": [{"quantity": "log₁₀ K of binding, with 12 outer waters", "methods_and_checks": ["Single points in def2-TZVPD and SMD water, with any CCSD(T) in a local approximation (DLPNO) and near its basis limit, on B3LYP-D4's structures and vibrations of the lowest forms that a learned potential proposed, at 25 °C. Any CCSD(T) has ωB97M-V's outer waters. All methods share their arrangements, which scatter by about 6 kJ/mol a solute, so small differences between members may be chance. Against 553 binding constants that were measured, or follow from measured constants, ωB97M-V's values with 12 outer waters were 2.5 powers of ten off on average (50% of their mean size), with a mean error of +1.8. The other methods' average misses were: PBE0-D3(BJ) 3.3, r²SCAN-D4 2.9, CCSD(T) 2.5 (on 131). Between like-charged cases that differ only in the ion or the ligand, the 2741 changes were off by 67% of their measured mean size, and 92% of the 1754 of a power of ten or more had the right sign. Within one oxidation state, the 2708 changes were off by 67% of their measured mean size, and 92% of the 1736 of a power of ten or more had the right sign. The check of ωB97M-V, whose marks were 2 powers of ten, 50% and 85%, was missed."], "members": [{"member": "n = 1", "note": "[Sn(H₂O)₅]²⁺ + C₂H₈N₂ ⇌ [Sn(C₂H₉N₂)(OH)(H₂O)₂]²⁺ + 2 H₂O. Its record lists a doubt.", "ωB97M-V": 11.2, "PBE0-D3(BJ)": 11.7, "r²SCAN-D4": 11.0}, {"member": "n = 2", "note": "[Sn(C₂H₉N₂)(OH)(H₂O)₂]²⁺ + C₂H₈N₂ ⇌ [Sn(C₂H₈N₂)(C₂H₉N₂)(OH)]²⁺ + 2 H₂O. Its record lists a doubt.", "ωB97M-V": 6.2, "PBE0-D3(BJ)": 7.3, "r²SCAN-D4": 5.7}], "agreement": {"margin": 0.5, "all methods": {"on_each_member's_sign": {"agree": 2, "disagree": 0}, "on_each_pair's_order": {"agree": 1, "disagree": 0}}, "PBE0-D3(BJ) against ωB97M-V": {"on_each_member's_sign": {"agree": 2, "disagree": 0}, "on_each_pair's_order": {"agree": 1, "disagree": 0}, "mean_difference": 0.8, "mean_absolute_difference_as_percent_of_the_mean_size": 9.2, "mean_absolute_difference_in_changes_between_members_as_percent_of_their_mean_size": 12.0}, "r²SCAN-D4 against ωB97M-V": {"on_each_member's_sign": {"agree": 2, "disagree": 0}, "on_each_pair's_order": {"agree": 1, "disagree": 0}, "mean_difference": -0.35, "mean_absolute_difference_as_percent_of_the_mean_size": 4.0, "mean_absolute_difference_in_changes_between_members_as_percent_of_their_mean_size": 6.0}}}, {"quantity": "log₁₀ K of binding, with no outer waters", "methods_and_checks": ["Single points in def2-TZVPD and SMD water, with any CCSD(T) in a local approximation (DLPNO) and near its basis limit, on B3LYP-D4's structures and vibrations of the lowest forms that a learned potential proposed, at 25 °C. Each species' form was chosen by ωB97M-V, allowing for outer waters, and so needn't be its lowest without them, or in another method. Against 553 binding constants that were measured, or follow from measured constants, ωB97M-V's values with no outer waters were 9.3 powers of ten off on average (185% of their mean size), with a mean error of +9.3. The other methods' average misses were: PBE0-D3(BJ) 10.0, r²SCAN-D4 10.1, LC-ωPBE-D3(BJ) 10.4, CCSD(T) 9.1 (on 188). Between like-charged cases that differ only in the ion or the ligand, the 2741 changes were off by 121% of their measured mean size, and 93% of the 1754 of a power of ten or more had the right sign. Within one oxidation state, the 2708 changes were off by 120% of their measured mean size, and 93% of the 1736 of a power of ten or more had the right sign. The check of ωB97M-V, whose marks were 2 powers of ten, 50% and 85%, was missed."], "members": [{"member": "n = 1", "note": "[Sn(H₂O)₅]²⁺ + C₂H₈N₂ ⇌ [Sn(C₂H₉N₂)(OH)(H₂O)₃]²⁺ + H₂O. Its record lists a doubt.", "ωB97M-V": 11.2, "PBE0-D3(BJ)": 13.0, "r²SCAN-D4": 12.7, "LC-ωPBE-D3(BJ)": 13.5, "CCSD(T)": 12.6}, {"member": "n = 2", "note": "[Sn(C₂H₉N₂)(OH)(H₂O)₃]²⁺ + C₂H₈N₂ ⇌ [Sn(C₂H₈N₂)(C₂H₉N₂)(OH)]²⁺ + 3 H₂O. Its record lists a doubt.", "ωB97M-V": 10.9, "PBE0-D3(BJ)": 12.0, "r²SCAN-D4": 11.2, "LC-ωPBE-D3(BJ)": 13.5, "CCSD(T)": 12.6}], "agreement": {"margin": 0.5, "all methods": {"on_each_member's_sign": {"agree": 2, "disagree": 0}, "on_each_pair's_order": {"agree": 0, "disagree": 0, "too_close_to_tell": 1}}, "PBE0-D3(BJ) against ωB97M-V": {"on_each_member's_sign": {"agree": 2, "disagree": 0}, "on_each_pair's_order": {"agree": 0, "disagree": 0, "too_close_to_tell": 1}, "mean_difference": 1.45, "mean_absolute_difference_as_percent_of_the_mean_size": 13.1, "mean_absolute_difference_in_changes_between_members_as_percent_of_their_mean_size": null}, "r²SCAN-D4 against ωB97M-V": {"on_each_member's_sign": {"agree": 2, "disagree": 0}, "on_each_pair's_order": {"agree": 0, "disagree": 0, "too_close_to_tell": 1}, "mean_difference": 0.9, "mean_absolute_difference_as_percent_of_the_mean_size": 8.1, "mean_absolute_difference_in_changes_between_members_as_percent_of_their_mean_size": null}, "LC-ωPBE-D3(BJ) against ωB97M-V": {"on_each_member's_sign": {"agree": 2, "disagree": 0}, "on_each_pair's_order": {"agree": 0, "disagree": 0, "too_close_to_tell": 1}, "mean_difference": 2.45, "mean_absolute_difference_as_percent_of_the_mean_size": 22.2, "mean_absolute_difference_in_changes_between_members_as_percent_of_their_mean_size": null}, "CCSD(T) against ωB97M-V": {"on_each_member's_sign": {"agree": 2, "disagree": 0}, "on_each_pair's_order": {"agree": 0, "disagree": 0, "too_close_to_tell": 1}, "mean_difference": 1.55, "mean_absolute_difference_as_percent_of_the_mean_size": 14.0, "mean_absolute_difference_in_changes_between_members_as_percent_of_their_mean_size": null}}}, {"quantity": "the product's shortest bond from the centre to that ligand, in Å", "methods_and_checks": ["B3LYP-D4 in C-PCM water, with no outer waters. Each species' form was chosen by ωB97M-V, allowing for outer waters, and so needn't be its lowest without them, or in another method."], "members": [{"member": "n = 1", "note": "In [Sn(C₂H₉N₂)(OH)(H₂O)₃]²⁺.", "B3LYP-D4": 2.408}, {"member": "n = 2", "note": "In [Sn(C₂H₈N₂)(C₂H₉N₂)(OH)]²⁺.", "B3LYP-D4": 2.352}]}]}